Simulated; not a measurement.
{"formula": "LaNi2Si2N", "space_group": "I4/mmm", "property": "optical response and colour of a metal", "method": {"name": "r²SCAN", "program": "dft", "known_error": "In our tests on 21 metals, its reflectance near 633 nm missed the measured one by 4 percentage points in the median, but by 19 to 28 in copper, TiN and AuAl₂, and in an earlier test by 38 in VN."}, "notes": ["The spectrum is that of independent particles, without local fields or spin–orbit coupling. The free electrons' damping isn't calculated, but taken as 0.1 eV. The transitions between bands are smeared by 0.1 eV, and their lifetimes, which would smooth peaks and dips, are left out.", "A reflectance is a flat surface's at normal incidence, and the colour is that of its mirror reflection in daylight. They and ε are means over polarisations. The film is free-standing and has that mean ε, and the sunlight is AM1.5G. The sphere is far smaller than the wavelength, and a value for a range is a mean over photon energy. The dip is the lowest clear local minimum from 390 to 750 nm, and its place is only rough.", "r²SCAN misplaces the f levels of La, so the transitions from or to them are unreliable.", "The lowest plasmon is taken as the first energy at which ε₁ rises through zero with an ε₂ under 2, or under 5 if that zero is sharp. The strongest peak of energy loss can lie far higher. Over 8 eV ε₁ often grazes zero, so the plasmon can be many eV wide, and another zero could have counted. Its energy hasn't been tested against measurement."], "values": {"unscreened_plasma_energy_of_free_electrons_eV": 4.35, "least_unscreened_plasma_energy_over_polarisations_eV": 3.2, "polarisation_of_plasmon_and_onset": "across c", "lowest_plasmon_eV": 15.94, "interband_onset_eV": null, "reflectance_percent": {"450 nm": 35, "550 nm": 33, "633 nm": 34, "650 nm": 34}, "permittivity_at_633_nm": {"ε1": 1.8, "ε2": 7.8}, "dip_in_reflectance": {"wavelength_nm": 580, "reflectance_percent": 32}, "interband_ε2": {"0.5 eV": 25, "0.75 eV": 29, "1 eV": 31, "1.25 eV": 13, "1.5 eV": 9.2, "2 eV": 7.5, "3 eV": 9.5, "5 eV": 6.4}, "colour_CIELAB": {"L*": 64, "a*": 1, "b*": -2, "C*": 2}, "sunlight_absorbed_by_an_opaque_piece_percent": 50, "daylight_through_a_10_nm_film_percent": 47, "width_of_hyperbolic_range_eV": 0.0, "absorption_of_a_small_sphere_in_water_um2_per_um3": {"400 to 700 nm": 18, "700 to 1350 nm": 12}, "mean_interband_ε2_from_800_to_2500_nm": 22}, "structure": {"cell": {"a": 3.833, "c": 11.746}, "sites": [["La", "2a", 0, 0, 0], ["Ni", "4d", 0, 0.5, 0.25], ["Si", "4e", 0, 0, 0.3517], ["N", "2b", 0, 0, 0.5]], "relaxed_in": "r²SCAN", "starting_structure": "a calculated one, made by putting other elements into a structure from the Materials Project or the Crystallography Open Database and relaxing it with the learned potential PET-OMat"}, "ground_state": {"method": "r²SCAN", "program": "dft", "energy_above_hull_meV_per_atom": 25, "magnetic_order": "none"}, "notes_on_the_results": {"notes": ["The free electrons' plasma energy is 4.35 eV (4.8 across c and 3.2 along c). The plasmon is given for light polarised across c, where the crystal conducts best. That polarisation's ε₁ first rises through zero at 1.77 eV, but with an ε₂ of 6.7 that is too damped to count as a plasmon. The lowest zero that is sharp, or has little loss, is the plasmon at 15.94 eV.", "Up to 8 eV, the mean ε₂ of the transitions between bands has local peaks of 34 at 0.9 eV, 11 at 3.2 eV and 8.1 at 5.5 eV. For light polarised across c, the ε₂ of the transitions between bands is already over 1 at 0.3 eV, the lowest energy that is looked at, so no onset is given. A clear window, in which it stays under 1 just above the plasmon, is looked for only where the plasmon lies under 5 eV.", "At 633 nm, depending on the polarisation, it reflects 33% across c and 37% along c, a contrast of 4 points.", "Between 0.5 and 5 eV, a small sphere of it in water absorbs with its most prominent peak at 1.72 eV, where its cross-section for each volume is 23 μm² per μm³ and ε is −1.1 + 7.0i for the polarisation that absorbs most. By 5 eV that cross-section has risen further, to 41. The sphere's plasmon needs ε₁ near −3.5 and a small ε₂.", "From 6.78 eV to 7.31 eV, ε₁ is negative for one polarisation and positive for another, and that is the widest of several such stretches. But to count as hyperbolic it has to be larger in size than ε₂ in both, and no such range is 0.05 eV wide. Within that stretch it comes nearest at 6.92 eV, where ε is 0.42 + 5.8i across c and −0.65 + 5.8i along c."]}, "run_times": {"this_property": ["r²SCAN single point with independent-particle optics (6 atoms, 800 k-points, 50 empty bands, k·p interpolation between the k-points): 3.6 min on 4 vCPUs (AMD EPYC)."]}}